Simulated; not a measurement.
{"formula": "Mg3Au2Al", "space_group": "Immm", "property": "relaxed structure and formation energy", "method": {"name": "r²SCAN", "program": "our DFT code", "known_error": "On alloys and other crystals with few anions or none in our tests, it missed measured formation enthalpies by 0.05 eV per atom and volumes by 1.5% on average. Its competing phases and elements may have used any of our builds. Put on one zero, their energies agreed within 0.13 meV per atom in nine of ten, but about one magnetic run in fifty ended in another state."}, "notes": ["A learned potential took the relaxation's first steps, and DFT finished it. No distortion of lower symmetry was looked for, except any that an order of spins or orbitals brings, so the crystal may be unstable against one.", "The values with spin–orbit coupling rest on a further run, with no atom moved. All the others leave it out. In our tests on six compounds, our DFT code and VASP differed by 0.01 eV per atom on average in the coupling's effect on the formation energy.", "The hull is built from a list of measured and predicted phases of these elements, in the same method. Most of those were relaxed by a learned potential and then loosely by DFT, which in a few left the potential's cell as it was.", "In our tests the cohesive energies of 22 transition metals missed by 0.4 eV per atom on average, and a compound carries its elements' errors in proportion.", "The states at the Fermi level are averaged over about 0.1 eV.", "A label such as Mg1 counts that element's sites, in the structure's order.", "The formation energy is relative to hcp Mg, fcc Au and fcc Al.", "Our list of phases has no other structure of this formula, so none was compared."], "structure": {"cell": {"a": 3.87, "b": 4.206, "c": 14.098}, "sites": [["Mg", "2a", 0, 0, 0], ["Mg", "4j", 0.5, 0, 0.1803], ["Au", "4j", 0.5, 0, 0.3733], ["Al", "2c", 0.5, 0.5, 0]], "relaxed_in": "r²SCAN", "before_relaxation": {"source": "a calculated one from the Alexandria database", "space_group": "Immm", "cell": {"a": 3.98, "b": 4.137, "c": 14.297}, "sites": [["Mg", "2a", 0, 0, 0], ["Mg", "4j", 0.5, 0, 0.1797], ["Au", "4j", 0.5, 0, 0.3717], ["Al", "2c", 0.5, 0.5, 0]]}}, "values": {"formation_energy_eV_per_atom": -0.433, "energy_above_hull_meV_per_atom": 83, "cohesive_energy_eV_per_atom": 3.03, "band_gap_eV": 0.0, "states_at_fermi_level_per_eV_per_atom": 0.29, "unenhanced_sommerfeld_coefficient_mJ_per_K2_per_mol_of_atoms": 0.69, "density_g_per_cm3": 7.15, "volume_Å3_per_atom": 19.12, "magnetic_order": "none", "formation_energy_with_spin_orbit_eV_per_atom": -0.45, "band_gap_with_spin_orbit_eV": 0.0, "states_at_fermi_level_with_spin_orbit_per_eV_per_atom": 0.3, "dimensions_of_bonding": 3, "is_polar": false, "nearest_neighbours_Å": {"Au–Al": 2.63, "Mg–Au": 2.72}, "neighbours": {"Mg1": "4 Au at 2.76 Å, 4 Al at 2.86 Å and 4 Mg at 3.19 Å [distorted cuboctahedron]", "Mg2": "5 Au (1 at 2.72 and 4 at 2.96 Å), 6 Mg (2 at 3.19 and 4 at 3.47 Å) and 2 Al at 3.30 Å", "Au": "2 Al at 2.63 Å and 7 Mg (1 at 2.72, 2 at 2.76 and 4 at 2.96 Å)", "Al": "4 Au at 2.63 Å and 8 Mg (4 at 2.86 and 4 at 3.30 Å) [distorted cuboctahedron]"}, "shortest_distances_of_other_pairs_Å": {"Au–Au": 3.57, "Al–Al": 3.87}, "lowest_mixture_of_other_formulas": [{"formula": "MgAuAl", "space_group": "Pnma", "share_of_atoms": 0.5, "formation_energy_eV_per_atom": -0.521, "structure_is_by_analogy": true}, {"formula": "Mg2Au", "space_group": "Pnma", "share_of_atoms": 0.5, "formation_energy_eV_per_atom": -0.512}], "energy_above_that_mixture_meV_per_atom": 83}, "notes_on_the_results": {"notes": ["No lower state came from starting with parallel spins."]}, "run_times": {"relaxation_and_ground_state": ["The learned potential PET-MAD, first guess at the structure, which DFT may not use (6 atoms): 11 s on 4 vCPUs (AMD EPYC).", "Our DFT code, r²SCAN single point, 5 runs (6 atoms): from 4 s (72 k-points, spin-polarised) to 8 s (784 k-points) on 4 vCPUs (AMD EPYC), summing to 28 s.", "Our DFT code, r²SCAN relaxation (6 atoms, 336 k-points, 6 steps): 9 s on 4 vCPUs (AMD EPYC).", "Our DFT code, r²SCAN relaxation (6 atoms, 784 k-points, 5 steps): 11 s on 16 vCPUs (Intel Xeon).", "Our DFT code, r²SCAN single point with band energies (6 atoms, 392 k-points, bands at 327 k-points): 9 s on 16 vCPUs (Intel Xeon).", "Our DFT code, r²SCAN single point with density of states (6 atoms, 196 k-points, 1,568-point k-mesh for the density of states): 10 s on 4 vCPUs (AMD EPYC).", "Our DFT code, r²SCAN+SOC single point with density of states (6 atoms, 196 k-points, 1,568-point k-mesh for the density of states): 11 s on 16 vCPUs (AMD EPYC).", "Together these used 12 vCPU-minutes."]}}